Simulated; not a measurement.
{"formula": "LaCrAl5", "space_group": "P4/mmm", "property": "altermagnetism and spin splitting", "method": {"name": "r²SCAN", "program": "dft", "known_error": "Its classing of a given order agreed with a second analysis for all 137 antiferromagnets in our tests, so it is as sure as the calculated order and structure."}, "notes": ["The remaining notes are on the crystal's structure and ground state.", "r²SCAN puts the magnetic metals Cr, Fe and Co too low in energy beside many of their compounds, so one that has been made can seem unstable, most of all where that element is among its competing phases.", "r²SCAN can give a metal moments that are too large, or that the real one lacks, and can choose the wrong order."], "structure": {"cell": {"a": 4.456, "c": 7.126}, "sites": [["La", "1a", 0, 0, 0], ["Cr", "1b", 0, 0, 0.5], ["Al", "1c", 0.5, 0.5, 0], ["Al", "4i", 0, 0.5, 0.3092]], "relaxed_in": "r²SCAN", "starting_structure": "a guess, made by putting other elements into a known structure and scaling its cell"}, "values": {"is_altermagnet": false, "largest_spin_moment_within_a_sphere_μB": 2.92}, "ground_state": {"method": "r²SCAN", "program": "dft", "energy_above_hull_meV_per_atom": 193, "magnetic_order": "antiferromagnetic"}, "notes_on_the_results": {"notes": ["In the calculated order, spins are parallel out to 6.30 Å, and opposed in all of the Cr–Cr pairs at 7.13 Å and in all at 8.40 Å. The real crystal's pattern can be another.", "It isn't an altermagnet, since a translation takes one spin's atoms to the other's, which makes the two spins' bands the same at every k-point. None of the orders that were searched is one."]}}